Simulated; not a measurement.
{"formula": "PtInTe", "space_group": "Pca2_1", "property": "orbital make-up of the electronic states", "method": {"name": "r²SCAN, with Löwdin's projections of the states", "program": "our DFT code", "known_error": "In our tests on 61 crystals, our DFT code and VASP agreed within 0.05 eV on a centre and 1 point on a share nine times in ten, but another choice of orbitals often changes a share by 10 to 60% of itself, and typically moves a centre by 0.1 eV, or by 0.3 for an early metal's d and 0.7 for a metal's p."}, "notes": ["Our DFT code projects the states on free atoms' orbitals, made orthogonal by Löwdin's method, and our own script averages over energy, so counts and shares are approximate.", "A shell's centre is the mean energy of the middle 80% of its filled states, over all its element's atoms, and its marks are the means around their 10% and 90% points. Its count includes its share of the bonds, so a formally empty shell has one too.", "Energies are from the Fermi level, and states are counted down to −12 eV, or −17 for In 5s, In 5p, Te 5s and Te 5p. A shell may have gaps between its marks, so its centre is a mean and needn't be a level. Weight in a distant band can pull a mark far out, and the centre too.", "Densities of states are of both spins, and are converged to about 5%, except beside narrow peaks and in dips. Those at the Fermi level are averaged over about 0.1 eV, so beside a steep edge they take in its tail.", "The rest of the states lies in shells that aren't named, such as most elements' outer s, or in no orbital, as between the atoms. Most metals' empty p shells aren't projected on, so their neighbours' counts and shares take in part of that weight.", "These states are calculated without spin–orbit coupling, which would split In 5p, Pt 5d and Te 5p."], "caution": "The crystal's structure or ground state is in some doubt; see the notes after the results.", "structure": {"cell": {"a": 6.737, "b": 6.259, "c": 6.703}, "sites": [["Pt", "4a", 0.0086, 0.2401, 0], ["In", "4a", 0.1516, 0.6304, 0.1417], ["Te", "4a", 0.1241, 0.1412, 0.3704]], "relaxed_in": "r²SCAN", "starting_structure": "a calculated one from the Alexandria database"}, "values": {"filled_shells": {"Pt 5d": {"electrons_per_atom": 9.0, "centre_eV": -3.21, "lower_mark_eV": -5.0, "upper_mark_eV": -1.6}, "In 5s": {"electrons_per_atom": 1.3, "centre_eV": -4.95, "lower_mark_eV": -7.3, "upper_mark_eV": -1.5}, "In 5p": {"electrons_per_atom": 1.8, "centre_eV": null, "lower_mark_eV": null, "upper_mark_eV": -0.5}, "Te 5s": {"electrons_per_atom": 1.8, "centre_eV": -11.59, "lower_mark_eV": -12.7, "upper_mark_eV": -5.4}, "Te 5p": {"electrons_per_atom": 4.0, "centre_eV": -3.45, "lower_mark_eV": -6.2, "upper_mark_eV": -0.5}}, "states_at_the_fermi_level_per_eV_per_atom": 0.58, "mean_states_per_eV_per_atom_in_ranges_from_the_fermi_level": {"−1.5 to 0 eV": 0.63, "−0.3 to 0 eV": 0.59, "0 to 0.3 eV": 0.5, "0 to 1.5 eV": 0.24}, "shares_at_the_fermi_level_percent": {"Te 5p": 46, "In 5p": 22, "Pt 5d": 18, "In 5s": 5, "Te 5s": 2, "the rest": 7}, "states_at_the_fermi_level_per_eV_per_atom_of_its_element": {"Pt 5d": 0.32, "In 5s": 0.079, "In 5p": 0.39, "Te 5s": 0.026, "Te 5p": 0.81}}, "ground_state": {"method": "r²SCAN", "program": "our DFT code", "energy_above_hull_meV_per_atom": 110, "magnetic_order": "none"}, "notes_on_the_results": {"notes": ["Part of In 5p lies far down, among the s bands, which pull its lower mark down to −9.6 eV, and can pull its centre too, which comes out at −3.25 eV, so neither is given as a value.", "Within 1.5 eV of the Fermi level the density of states, per eV and atom and averaged over about 0.1 eV, is highest (0.82) at −1.20 eV. Within 1.5 eV of the Fermi level it is lowest (0.053) at +1.20 eV.", "The remaining notes are on the crystal's structure and ground state.", "The crystal lies 110 meV per atom above another structure of this formula, one built by analogy in space group Pbca."]}, "run_times": {"this_property": ["Our DFT code, r²SCAN single point with density of states (12 atoms, 6×6×6 k-mesh, 1,100-point k-mesh for the density of states): 2.5 min on 16 vCPUs (Intel Xeon)."]}}